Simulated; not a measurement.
{"formula": "Rb3RuO3", "space_group": "Cmcm", "property": "Mössbauer parameters", "of": {"nucleus": "99Ru"}, "method": {"name": "r²SCAN", "program": "dft", "known_error": "In our tests its isomer shifts missed 11 measured ones by 0.06 mm/s on average, of a range of 1.9."}, "notes": ["The parameters are for atoms at rest. Velocities are for the γ ray of 89.4 keV. The coupling is eQVzz, for the excited level's tabulated quadrupole moment Q of +231 mb (Stone, IAEA, INDC(NDS)-0833, 2021).", "The hyperfine field rests on the calculated magnetic order, leaves out its orbital and dipolar parts, which can be as large, and isn't given as a value. In our tests on two oxides, with parallel spins, it was 0.9 and 2.9 times the measured one.", "The isomer shift is against Ru metal, from the density at the nucleus by a straight line that is fitted to the measured shifts of 11 sites. Four of those are complex ions, which we calculated in salts of our own choice. We haven't compared this nucleus's calculated couplings with measured ones.", "The gradients are those of the magnetic state, whose order, uneven filling of the orbitals or slight distortion can give a site a gradient or an asymmetry that the structure's symmetry forbids.", "The gradient at Ru depends on how its open d shell is filled, which spin–orbit coupling, left out here, can change. In our tests on four salts of Fe with nearly degenerate d orbitals, the splittings were mostly 1.6 to 3 times too large.", "The remaining notes are on the crystal's structure and ground state.", "r²SCAN can choose the wrong magnetic order, or give one to a crystal that really has none."], "caution": "The crystal's structure or ground state is in some doubt; see the notes after the results.", "structure": {"cell": {"a": 9.418, "b": 11.452, "c": 5.821}, "sites": [["Rb", "4c", 0, 0.1086, 0.25], ["Rb", "8g", 0.2018, 0.3856, 0.25], ["Ru", "4c", 0, 0.7007, 0.25], ["O", "4c", 0, 0.8644, 0.25], ["O", "8g", 0.176, 0.6376, 0.25]], "relaxed_in": "r²SCAN", "starting_structure": "a calculated one from the Alexandria database"}, "values": {"sites": {"Ru": {"isomer_shift_mm_per_s": 0.22, "quadrupole_coupling_mm_per_s": -1.55, "Vzz_1e21_V_per_m2": -20.0, "asymmetry": 0.45, "Vzz_axis": "along c", "contact_hyperfine_field_T": null}}}, "ground_state": {"method": "r²SCAN", "program": "dft", "energy_above_hull_meV_per_atom": 0, "magnetic_order": "antiferromagnetic"}, "notes_on_the_results": {"notes": ["At Ru the calculation gives a contact hyperfine field of size 16.8 T.", "By Löwdin's projections, Ru's d orbitals hold 6.66 electrons, and dxy + dx²−y² − (dxz + dyz)/2 − dz² is −1.47, with z along the axis of Vzz. These counts move charge from anions to cations, so they compare only between sites with like neighbours, and to about 0.03 electron. A positive imbalance makes Vzz more positive, but uneven p orbitals, which aren't counted, often outweigh it.", "The remaining notes are on the crystal's structure and ground state.", "Without a U, the gap in r²SCAN of a compound with moments on an open d shell can be several times too narrow.", "The ground state leaves out spin–orbit coupling, which is strong on Ru, and can change or remove the moments, and with them the order and any gap."]}, "run_times": {"this_property": ["r²SCAN single point with electric field gradients (14 atoms, 120 k-points, spin-polarised): 31 s on 16 vCPUs (Intel Xeon).", "r²SCAN single point (14 atoms, 120 k-points, spin-polarised): 62 s on 16 vCPUs (Intel Xeon).", "Together these used 25 vCPU-minutes."]}}